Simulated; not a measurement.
{"formula": "Gd3Ga5O12", "space_group": "Ia-3d", "property": "the elastic constants, and the bulk, shear and Young's moduli, in a hybrid", "method": {"name": "small strains in a hybrid, starting from the crystal as relaxed in HSEsol", "program": "dft", "run_in": "HSEsol", "as_run": ["The DFT code strained the relaxed crystal in HSEsol. Its stresses aren't corrected for its coarse k-mesh, since we make no such correction for a magnetic insulator."], "in_general": "The crystal is strained slightly along each independent direction, in the hybrid that relaxed it and its own magnetic order. Each cell's atoms are relaxed on a coarse k-mesh, and r²SCAN's change of stress on a fine one corrects for that, except in a magnetic or correlated insulator, or where a strain nearly closes r²SCAN's gap. The moduli are Hill's means at 0 K. The DFT code relaxes the crystal and each strained cell's atoms, and gives the stresses. Our own scripts combine them and fit the constants."}, "notes": ["The DFT code strained the relaxed crystal in HSEsol. Its stresses aren't corrected for its coarse k-mesh, since we make no such correction for a magnetic insulator."], "structure": {"cell": {"a": 12.275}, "sites": [["Gd", "24c", 0.125, 0, 0.25], ["Ga", "16a", 0, 0, 0], ["Ga", "24d", 0.375, 0, 0.25], ["O", "96h", 0.0286, 0.0542, 0.6493]], "relaxed_in": "HSEsol", "starting_structure": "a measured one from the Crystallography Open Database"}, "values": {"bulk_modulus_in_GPa": 183, "shear_modulus_in_GPa": 91, "Young's_modulus_in_GPa": 234}, "notes_on_the_results": {"notes": ["Elastic constants in GPa (atoms relaxed under strains of about 1%, averaged over magnetic domains): C₁₁ = 301, C₁₂ = 124, C₄₄ = 93.1.", "A polycrystal, by Hill's mean: bulk modulus 183 GPa, shear modulus 91.1 GPa, Young's modulus 234 GPa, Poisson's ratio 0.29."]}, "run_times": {"this_calculation": ["HSEsol relaxation in a fixed cell for the elastic constants, 5 runs (80 atoms, 2 k-points, spin-polarised): from 6.7 min (2 steps) to 38 min (8 steps) on 32 vCPUs, summing to 2.0 h."]}}